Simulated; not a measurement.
{"formula": "Cs2AgAlAs2", "space_group": "Ibam", "property": "band gap", "method": {"name": "HSE06, without phonons or spin–orbit coupling, but for the values that name the coupling", "program": "dft", "known_error": "In our tests on 80 compounds of Cu or Ag, HSE06 missed the measured gap by 0.35 eV on average, and was usually too narrow."}, "notes": ["Coordinates of k are in the reciprocal axes of the conventional cell."], "caution": "The crystal's structure or ground state is in some doubt; see the notes after the results.", "values": {"band_gap_eV": 1.6, "gap_type": "indirect", "valence_top_at": "zone-boundary point k = (0, 1, 0)", "conduction_bottom_at": "Γ", "least_direct_gap_eV": 1.65, "least_direct_gap_at": "Γ", "band_gap_with_spin_orbit_eV": 1.58}, "structure": {"cell": {"a": 6.411, "b": 17.03, "c": 6.278}, "sites": [["Cs", "8j", 0.2157, 0.1757, 0], ["Ag", "4a", 0, 0, 0.25], ["Al", "4b", 0.5, 0, 0.25], ["As", "8j", 0.2115, 0.4156, 0]], "relaxed_in": "r²SCAN+rVV10", "starting_structure": "a calculated one from the Alexandria database"}, "ground_state": {"method": "r²SCAN+rVV10", "program": "dft", "energy_above_hull_meV_per_atom": 35, "band_gap_eV": 1.2, "magnetic_order": "none"}, "notes_on_the_results": {"notes": ["The gap with spin–orbit coupling is HSE06's, less the 0.02 eV that the coupling takes from the gap in r²SCAN on this structure.", "The remaining notes are on the crystal's structure and ground state.", "The crystal's strongest bonds, judged by their lengths, formed layers before its relaxation, and now form a three-dimensional network."]}, "run_times": {"this_property": ["HSE06 single point with band energies (12 atoms, 64 k-points, bands at 5 k-points): 47 s on 16 vCPUs (Intel Xeon).", "r²SCAN single point, 2 runs (12 atoms): 11 s (32 k-points) and 18 s (120 k-points) on 4 vCPUs (Intel Xeon).", "r²SCAN single point with band energies (12 atoms, 32 k-points, bands at 60 k-points): 13 s on 16 vCPUs (Intel Xeon).", "r²SCAN single point with band energies (12 atoms, 32 k-points, bands at 16 k-points): 20 s on 4 vCPUs (Intel Xeon).", "r²SCAN+SOC single point with band energies (12 atoms, 32 k-points, with a search for the band edges over many further k-points): 35 s on 16 vCPUs (Intel Xeon).", "Together these used 29 vCPU-minutes.", "Of these, the runs added for a study of the band edges with spin–orbit coupling (methods run: r²SCAN, r²SCAN+SOC) used 16 vCPU-minutes.", "A calculation may also rest on runs that weren't added for it."]}}